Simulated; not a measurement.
{"formula": "BaPd4Ge", "space_group": "C2/m", "property": "orbital make-up of the electronic states", "method": {"name": "r²SCAN, with Löwdin's projections of the states", "program": "our DFT code", "known_error": "In our tests on 61 crystals, our DFT code and VASP agreed within 0.05 eV on a centre and 1 point on a share nine times in ten, but another choice of orbitals often changes a share by 10 to 60% of itself, and typically moves a centre by 0.1 eV, or by 0.3 for an early metal's d and 0.7 for a metal's p."}, "notes": ["Our DFT code projects the states on free atoms' orbitals, made orthogonal by Löwdin's method, and our own script averages over energy, so counts and shares are approximate.", "A shell's centre is the mean energy of the middle 80% of its filled states, over all its element's atoms, and its marks are the means around their 10% and 90% points. Its count includes its share of the bonds, so a formally empty shell has one too.", "Energies are from the Fermi level, and states are counted down to −12 eV, or −17 for Ba 5p, Ge 4s and Ge 4p. A shell may have gaps between its marks, so its centre is a mean and needn't be a level. Weight in a distant band can pull a mark far out, and the centre too.", "Densities of states are of both spins, and are converged to about 5%, except beside narrow peaks and in dips. Those at the Fermi level are averaged over about 0.1 eV, so beside a steep edge they take in its tail.", "The rest of the states lies in shells that aren't named, such as most elements' outer s, or in no orbital, as between the atoms. Most metals' empty p shells aren't projected on, so their neighbours' counts and shares take in part of that weight.", "The empty d shell of Ba is projected on for the shares, and not for the counts.", "The d shell of Ba is wide enough to take in part of the neighbours' states, so its weight at the Fermi level can be too high.", "These states are calculated without spin–orbit coupling, which would split Ba 5p."], "values": {"filled_shells": {"Ba 5p": {"electrons_per_atom": 5.9, "centre_eV": -13.16, "lower_mark_eV": -13.3, "upper_mark_eV": -12.1}, "Pd 4d": {"electrons_per_atom": 9.4, "centre_eV": -2.71, "lower_mark_eV": -4.3, "upper_mark_eV": -1.1}, "Ge 4s": {"electrons_per_atom": 1.5, "centre_eV": -8.93, "lower_mark_eV": -10.2, "upper_mark_eV": -1.9}, "Ge 4p": {"electrons_per_atom": 2.7, "centre_eV": -3.8, "lower_mark_eV": -5.5, "upper_mark_eV": -0.6}}, "states_at_the_fermi_level_per_eV_per_atom": 0.48, "mean_states_per_eV_per_atom_in_ranges_from_the_fermi_level": {"−1.5 to 0 eV": 0.9, "−0.3 to 0 eV": 0.49, "0 to 0.3 eV": 0.44, "0 to 1.5 eV": 0.4}, "shares_at_the_fermi_level_percent": {"Pd 4d": 44, "Ge 4p": 20, "Ba 5d": 12, "Ge 4s": 4, "the rest": 19}, "states_at_the_fermi_level_per_eV_per_atom_of_its_element": {"Ba 5d": 0.34, "Pd 4d": 0.32, "Ge 4s": 0.11, "Ge 4p": 0.58}}, "structure": {"cell": {"a": 10.405, "b": 7.148, "c": 6.785, "beta": 108.78}, "sites": [["Ba", "4i", 0.1682, 0, 0.7833], ["Pd", "4g", 0, 0.2953, 0], ["Pd", "4i", 0.1818, 0, 0.2439], ["Pd", "8j", 0.1182, 0.3052, 0.4359], ["Ge", "4i", 0.4196, 0, 0.249]], "relaxed_in": "r²SCAN", "starting_structure": "a calculated one from the Alexandria database"}, "ground_state": {"method": "r²SCAN", "program": "our DFT code", "energy_above_hull_meV_per_atom": 78, "magnetic_order": "none"}, "notes_on_the_results": {"notes": ["Within 1.5 eV of the Fermi level the density of states, per eV and atom and averaged over about 0.1 eV, is highest (1.49) at −1.30 eV. Within 1.5 eV of the Fermi level it is lowest (0.33) at +0.55 eV."]}, "run_times": {"this_property": ["Our DFT code, r²SCAN single point with density of states, 2 runs (12 atoms, 6×6×6 k-mesh, 1,440-point k-mesh for the density of states): 50 s to 1.9 min each on 16 vCPUs.", "Of these, the runs added for the analysis of the shells (methods run: r²SCAN) used 31 vCPU-minutes.", "Of these, the runs added for the analysis of the Fermi level (methods run: r²SCAN) used 13 vCPU-minutes.", "A calculation may also rest on runs that weren't added for it."]}}